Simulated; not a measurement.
{"formula": "Ba2MgAg2", "space_group": "C2/m", "property": "Bader charges", "method": {"name": "r²SCAN, with Bader's analysis of the density", "program": "our DFT code", "known_error": "In our tests on over 100 crystals, our DFT code's and VASP's mean charges of an element differed by 0.01 e in the median, and by about 0.3 e at most, in perchlorates, where our DFT code's match a calculation with all the electrons."}, "notes": ["Sites are numbered by element in the order of the structure's list, and are given only where an element's atoms differ by 0.05 e or more.", "A Bader charge is not an oxidation state: in a salt it's usually smaller, and in an alloy it also counts how the atoms share the space.", "Our own script averages the atoms' charges, and gives any maximum of the density on a bond between two like atoms of a non-metal or metalloid to those atoms.", "Electrons between the atoms, as in an electride, count as an atom's unless the density has a maximum there."], "values": {"mean_charges_e": {"Ba": 1.07, "Mg": 0.95, "Ag": -1.55}, "charges_of_unlike_sites_e": {"Ag1": -1.72, "Ag2": -1.37}, "mean_basin_volumes_Å3": {"Ba": 34.1, "Mg": 15.3, "Ag": 42.1}}, "structure": {"cell": {"a": 13.477, "b": 4.731, "c": 12.116, "beta": 119.74}, "sites": [["Ba", "4i", 0.0037, 0, 0.1736], ["Ba", "4i", 0.1849, 0, 0.6181], ["Mg", "4i", 0.2707, 0, 0.1131], ["Ag", "4i", 0.3706, 0, 0.9433], ["Ag", "4i", 0.5011, 0, 0.6196]], "relaxed_in": "r²SCAN", "starting_structure": "a calculated one from the Alexandria database"}, "ground_state": {"method": "r²SCAN", "program": "our DFT code", "energy_above_hull_meV_per_atom": 18, "magnetic_order": "none"}, "run_times": {"this_property": ["Our DFT code, r²SCAN single point with Bader charges (10 atoms, 300 k-points): 20 s on 16 vCPUs (AMD EPYC)."]}}